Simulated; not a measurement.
{"formula": "ScRuGa", "space_group": "P-62m", "property": "Bader charges", "method": {"name": "r²SCAN, with Bader's analysis of the density", "program": "our DFT code", "known_error": "In our tests on over 100 crystals, our DFT code's and VASP's mean charges of an element differed by 0.01 e in the median, and by about 0.3 e at most, in perchlorates, where our DFT code's match a calculation with all the electrons."}, "notes": ["Sites are numbered by element in the order of the structure's list, and are given only where an element's atoms differ by 0.05 e or more.", "A Bader charge is not an oxidation state: in a salt it's usually smaller, and in an alloy it also counts how the atoms share the space.", "Our own script averages the atoms' charges, and gives any maximum of the density on a bond between two like atoms of a non-metal or metalloid to those atoms.", "Electrons between the atoms, as in an electride, count as an atom's unless the density has a maximum there."], "structure": {"cell": {"a": 7.213, "c": 3.285}, "sites": [["Sc", "3f", 0.3862, 0, 0], ["Ru", "1a", 0, 0, 0], ["Ru", "2d", "1/3", "2/3", 0.5], ["Ga", "3g", 0.7207, 0, 0.5]], "relaxed_in": "r²SCAN", "starting_structure": "a calculated one from the Open Quantum Materials Database"}, "values": {"mean_charges_e": {"Sc": 1.53, "Ru": -1.4, "Ga": -0.13}, "charges_of_unlike_sites_e": {"Ru1": -1.11, "Ru2": -1.54}, "mean_basin_volumes_Å3": {"Sc": 10.6, "Ru": 22.4, "Ga": 16.4}}, "ground_state": {"method": "r²SCAN", "program": "our DFT code", "energy_above_hull_meV_per_atom": 64, "magnetic_order": "none"}, "notes_on_the_results": {"notes": ["The remaining notes are on the crystal's structure and ground state.", "The crystal lies 64 meV per atom above another structure of this formula, one built by analogy with a form of ScRuSi, in space group P-62m too but with its atoms arranged differently."]}, "run_times": {"this_property": ["Our DFT code, r²SCAN single point with Bader charges (9 atoms, 735 k-points): 28 s on 4 vCPUs (AMD EPYC)."]}}